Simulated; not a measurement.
{"formula": "Sr4Pt", "space_group": "Pm-3m", "property": "orbital make-up of the electronic states", "method": {"name": "r²SCAN, with Löwdin's projections of the states", "program": "our DFT code", "known_error": "In our tests on 61 crystals, our DFT code and VASP agreed within 0.05 eV on a centre and 1 point on a share nine times in ten, but another choice of orbitals often changes a share by 10 to 60% of itself, and typically moves a centre by 0.1 eV, or by 0.3 for an early metal's d and 0.7 for a metal's p."}, "notes": ["Our DFT code projects the states on free atoms' orbitals, made orthogonal by Löwdin's method, and our own script averages over energy, so counts and shares are approximate.", "A shell's centre is the mean energy of the middle 80% of its filled states, over all its element's atoms, and its marks are the means around their 10% and 90% points. Its count includes its share of the bonds, so a formally empty shell has one too.", "Energies are from the Fermi level, and states are counted down to −12 eV. A shell may have gaps between its marks, so its centre is a mean and needn't be a level. Weight in a distant band can pull a mark far out, and the centre too.", "Densities of states are of both spins, and are converged to about 5%, except beside narrow peaks and in dips. Those at the Fermi level are averaged over about 0.1 eV, so beside a steep edge they take in its tail.", "The rest of the states lies in shells that aren't named, such as most elements' outer s, or in no orbital, as between the atoms. Most metals' empty p shells aren't projected on, so their neighbours' counts and shares take in part of that weight.", "The empty d shell of Sr is projected on for the shares, and not for the counts.", "The d shell of Sr is wide enough to take in part of the neighbours' states, so its weight at the Fermi level can be too high.", "These states are calculated without spin–orbit coupling, which would split Pt 5d."], "caution": "The crystal's structure or ground state is in some doubt; see the notes after the results.", "values": {"filled_shells": {"Pt 5d": {"electrons_per_atom": 9.6, "centre_eV": -2.83, "lower_mark_eV": -3.0, "upper_mark_eV": -2.6}}, "states_at_the_fermi_level_per_eV_per_atom": 0.65, "mean_states_per_eV_per_atom_in_ranges_from_the_fermi_level": {"−1.5 to 0 eV": 0.57, "−0.3 to 0 eV": 0.76, "0 to 0.3 eV": 0.49, "0 to 1.5 eV": 1.15}, "shares_at_the_fermi_level_percent": {"Sr 4d": 77, "Pt 5d": 2, "the rest": 21}, "states_at_the_fermi_level_per_eV_per_atom_of_its_element": {"Sr 4d": 0.63, "Pt 5d": 0.07}}, "structure": {"cell": {"a": 6.059}, "sites": [["Sr", "1a", 0, 0, 0], ["Sr", "3c", 0, 0.5, 0.5], ["Pt", "1b", 0.5, 0.5, 0.5]], "relaxed_in": "r²SCAN", "starting_structure": "a calculated one from the Alexandria database"}, "ground_state": {"method": "r²SCAN", "program": "our DFT code", "energy_above_hull_meV_per_atom": 26, "magnetic_order": "none"}, "notes_on_the_results": {"notes": ["Within 1.5 eV of the Fermi level the density of states, per eV and atom and averaged over about 0.1 eV, is highest (1.80) at the upper end of that range. Within 1.5 eV of the Fermi level it is lowest (0.19) at −1.30 eV.", "The remaining notes are on the crystal's structure and ground state.", "The crystal lies 26 meV per atom above another structure of this formula, one from Alexandria in space group Cmce."]}, "run_times": {"this_property": ["Our DFT code, r²SCAN single point with density of states, 2 runs (5 atoms, 6×6×6 k-mesh, 11×11×11 k-mesh for the density of states): 22 to 28 s each on 4 vCPUs (Intel Xeon).", "Of these, the runs added for the analysis of the shells (methods run: r²SCAN) used 88 vCPU-seconds.", "Of these, the runs added for the analysis of the Fermi level (methods run: r²SCAN) used 1.9 vCPU-minutes.", "A calculation may also rest on runs that weren't added for it."]}}